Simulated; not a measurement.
{"material": "Ru(0001) on La-ended La₂SiO₅(010) (X1 oxyorthosilicate structure)", "family": "metal films on oxides and halides", "design": {"metal": "Ru(0001)", "substrate": "La2SiO5(010):La"}, "interface": "Ru(0001) on La-ended La₂SiO₅(010) (X1 oxyorthosilicate structure)", "metal_structure": "hcp", "model": "A clean film on a clean face, at 0 K. It is strained to a common cell with at least six of its atoms to a layer, and never to a smaller one or a multiple of that, even where the two lattices match, so it usually meets the face at many different sites. The work of adhesion is the work to part them, or twice the metal's surface energy if that is less. The contact angle follows from it by the Young–Dupré equation.", "method": "r²SCAN+rVV10 with PAW at 450 eV, in the DFT code. The learned potential PET-MAD searched for the face's reconstruction and the film's placing, and DFT relaxed the lowest that it found, with the ceramic's lower half held and the film's outer layers rigid. There is no dipole correction. Each material's crystal and surface energy, and an insulator's band edges, were calculated once beforehand, and aren't among this design's timed runs.", "check_against_measurements": {"summary": "The work of adhesion was compared with published wetting, mostly read at second hand (Harding 1970, Ogino 1973, Li 1992, Gladkikh 2015, and others). Nearly all is of liquid drops, whose works were divided by 0.78, the median ratio of the liquids' measured tensions to the calculated surface energies. On 46 pairs, changes were 0.73 J/m² off, against 0.84 for predicting none, but changes of substrate alone were no better than predicting none, and Fe, Co and Ni on silica came out about 1 J/m² too low. So the least change is supported only for a change of metal. A single contact angle, fitted to all pairs, does better, at 0.60. Pairs that reacted in the laboratory were left out, though some are allowed here, such as Ti on MgO. The angle was not scored, and the height and the barrier are unchecked. Three pairs that were found later, on Y₂O₃ and BaTiO₃, were missed by 0.4 to 0.6 J/m², and leave those figures nearly as they are. Only 16 of the listed crystals were compared, so the rest are unchecked, as are films of Sb, Bi and compounds.", "properties": {"work of adhesion": {"bar": "missed, with an error in a change of 0.73 J/m² where at most 0.45 was allowed, and 73% of signs right where 80% were needed", "least_change_taken_as_resolved": "0.8 J/m²"}}, "failed": {"a work of adhesion's change between two substrates": "an error in a change of 0.68 J/m², against a bar of 0.45 and 0.60 for predicting no change"}}, "warnings": ["This face's ending names its highest atoms, or an ionic crystal's highest cation, which needn't make up its whole outer plane."], "work_of_adhesion_J_per_m2": 1.21, "work_to_part_J_per_m2": 1.21, "work_to_part_before_sides_relax_J_per_m2": 1.74, "work_to_part_by_PET_MAD_J_per_m2": 0.74, "given_back_as_sides_relax_J_per_m2": {"film": 0.11, "ceramic": 0.42}, "contact_angle_degrees": 129, "metal_surface_energy_J_per_m2": 3.24, "ceramic_surface_energy_mean_of_both_faces_J_per_m2": 1.41, "first_layer_above_highest_ceramic_atom_angstrom": 1.76, "first_layer_to_nearest_ceramic_atom": {"Ru–La": {"least_angstrom": 2.62, "mean_angstrom": 3.44, "film_atoms": 10, "film_atoms_near_the_least": 2, "near_means_within_angstrom": 0.35}, "Ru–O": {"least_angstrom": 2.16, "mean_angstrom": 2.85, "film_atoms": 10, "film_atoms_near_the_least": 4, "near_means_within_angstrom": 0.35}, "Ru–Si": {"least_angstrom": 4.56, "mean_angstrom": 5.46, "film_atoms": 10, "film_atoms_near_the_least": 1, "near_means_within_angstrom": 0.35}}, "in_the_top_angstrom_of_a_cell_of_the_bare_face": "2 La and 4 O", "area_angstrom2": 61.9, "film_principal_strains": [-0.0011, -0.015], "angle_as_laid_between_film_shortest_in_plane_bond_and_face_shortest_repeat_degrees": 19.3, "k_mesh": [4, 3, 1], "electron_barrier_with_HSE06_edges_eV": 2.4, "ceramic_HSE06_gap_on_its_mesh_eV": 6.28, "barrier_range_over_the_middle_atoms_eV": 0.74, "barrier_definition": "The bulk's HSE06 conduction edge, lined up on the electrostatic potential at the slab's middle atoms, less the slab's r²SCAN+rVV10 Fermi level. The range is the span of those atoms' line-ups. That span is between single sites of a thin, relaxed slab, and isn't the mean's error. In 173 test designs the innermost atoms alone moved the mean by at most about 0.25 eV.", "bulk_HSE06_and_r2SCAN_edges_seconds_on_16_CPUs": 377, "crystals": ["La₂SiO₅ is indexed in P21/c, with a = 9.288 Å, b = 7.463 Å, c = 7.031 Å, β = 108.5°, as DFT relaxed it. It started from the Materials Project's entry mp-5152, which PET-MAD relaxed first."], "structure_relaxed_by_PET_MAD": {"cell_angstrom": [[7.031, 0.0, 0.0], [2.953, 8.806, 0.0], [0.0, 0.0, 34.184]], "elements": ["La", "O", "O", "La", "O", "O", "La", "O", "O", "La", "Si", "O", "O", "O", "O", "Si", "La", "O", "O", "La", "O", "O", "La", "O", "O", "La", "Si", "O", "O", "O", "O", "Si", "La", "O", "O", "La", "O", "O", "La", "O", "O", "La", "Si", "O", "O", "O", "O", "Si", "La", "O", "O", "La", "O", "O", "La", "O", "O", "La", "Si", "O", "O", "O", "O", "Si", "Ru", "Ru", "Ru", "Ru", "Ru", "Ru", "Ru", "Ru", "Ru", "Ru", "Ru", "Ru", "Ru", "Ru", "Ru", "Ru", "Ru", "Ru", "Ru", "Ru", "Ru", "Ru", "Ru", "Ru", "Ru", "Ru", "Ru", "Ru", "Ru", "Ru", "Ru", "Ru", "Ru", "Ru", "Ru", "Ru", "Ru", "Ru", "Ru", "Ru"], "positions_angstrom": [[3.336, 4.67, 19.765], [5.561, 5.659, 19.992], [1.062, 4.239, 20.246], [5.341, 7.918, 19.646], [4.115, 0.619, 18.755], [3.059, 7.068, 20.015], [8.904, 7.707, 18.092], [4.581, 3.267, 18.103], [2.105, 5.391, 17.853], [6.878, 4.464, 18.353], [4.43, 1.713, 17.616], [6.685, 6.864, 17.644], [4.284, 7.81, 17.345], [5.786, 1.183, 16.855], [3.261, 1.776, 16.449], [5.504, 7.037, 16.505], [3.022, 4.22, 16.063], [7.791, 3.366, 16.135], [5.176, 5.508, 16.057], [0.991, 0.978, 15.763], [9.286, 7.974, 15.119], [5.842, 7.974, 15.24], [4.506, 0.961, 14.374], [1.847, 5.442, 14.252], [4.35, 3.358, 14.218], [6.558, 4.316, 14.308], [9.07, 7.017, 13.842], [6.713, 1.806, 13.784], [2.143, 1.173, 13.531], [7.81, 7.584, 12.97], [3.271, 6.984, 12.76], [0.895, 1.774, 12.667], [3.38, 4.519, 12.341], [5.646, 5.406, 12.32], [8.11, 3.354, 12.268], [5.482, 7.832, 12.122], [4.041, 0.889, 11.376], [0.614, 0.857, 11.379], [9.002, 7.651, 10.564], [4.752, 3.325, 10.448], [2.148, 5.282, 10.501], [6.888, 4.609, 10.467], [4.402, 1.766, 10.079], [6.78, 7.083, 9.864], [4.339, 7.59, 10.015], [5.58, 0.983, 9.232], [3.207, 1.915, 8.947], [5.432, 7.104, 8.93], [3.194, 4.381, 8.369], [7.787, 3.578, 8.479], [5.388, 5.584, 8.367], [0.941, 1.282, 8.968], [2.572, 6.842, 8.183], [5.32, 8.224, 7.728], [4.588, 0.858, 6.802], [2.102, 5.086, 6.354], [4.977, 3.192, 6.811], [6.723, 4.484, 6.644], [2.289, 6.706, 6.583], [7.289, 0.803, 6.786], [2.617, 0.568, 5.5], [7.977, 7.459, 6.141], [3.69, 7.233, 5.8], [4.414, 8.622, 6.276], [5.62, 5.75, 22.162], [7.601, 7.561, 22.311], [7.09, 10.159, 22.332], [10.096, 6.754, 22.188], [9.595, 9.314, 22.318], [9.061, 11.901, 22.325], [12.119, 8.461, 22.393], [11.627, 11.026, 22.326], [8.116, 4.814, 22.216], [13.624, 12.741, 22.407], [6.618, 4.626, 24.336], [8.629, 6.343, 24.329], [8.091, 8.995, 24.407], [11.14, 5.521, 24.34], [10.59, 8.104, 24.4], [10.091, 10.76, 24.399], [6.107, 7.205, 24.375], [12.605, 9.898, 24.42], [12.058, 12.541, 24.394], [7.588, 11.63, 24.425], [5.61, 5.773, 26.556], [7.607, 7.534, 26.556], [7.086, 10.176, 26.556], [10.124, 6.653, 26.556], [9.604, 9.295, 26.556], [9.083, 11.937, 26.556], [12.121, 8.415, 26.556], [11.6, 11.056, 26.556], [8.127, 4.892, 26.556], [13.597, 12.818, 26.556], [6.622, 4.599, 28.684], [8.619, 6.36, 28.684], [8.099, 9.002, 28.684], [11.136, 5.479, 28.684], [10.616, 8.121, 28.684], [10.096, 10.763, 28.684], [6.102, 7.241, 28.684], [12.613, 9.882, 28.684], [12.092, 12.524, 28.684], [7.578, 11.644, 28.684]]}, "structure_relaxed_by_DFT": {"cell_angstrom": [[7.031, 0.0, 0.0], [2.953, 8.806, 0.0], [0.0, 0.0, 34.184]], "elements": ["La", "O", "O", "La", "O", "O", "La", "O", "O", "La", "Si", "O", "O", "O", "O", "Si", "La", "O", "O", "La", "O", "O", "La", "O", "O", "La", "Si", "O", "O", "O", "O", "Si", "La", "O", "O", "La", "O", "O", "La", "O", "O", "La", "Si", "O", "O", "O", "O", "Si", "La", "O", "O", "La", "O", "O", "La", "O", "O", "La", "Si", "O", "O", "O", "O", "Si", "Ru", "Ru", "Ru", "Ru", "Ru", "Ru", "Ru", "Ru", "Ru", "Ru", "Ru", "Ru", "Ru", "Ru", "Ru", "Ru", "Ru", "Ru", "Ru", "Ru", "Ru", "Ru", "Ru", "Ru", "Ru", "Ru", "Ru", "Ru", "Ru", "Ru", "Ru", "Ru", "Ru", "Ru", "Ru", "Ru", "Ru", "Ru", "Ru", "Ru"], "positions_angstrom": [[3.336, 4.682, 19.694], [5.603, 5.595, 19.844], [1.04, 3.749, 20.331], [5.372, 7.87, 19.481], [4.188, 0.548, 18.676], [3.112, 7.086, 19.809], [8.884, 7.647, 17.923], [4.574, 3.236, 18.046], [2.021, 5.282, 17.857], [6.876, 4.343, 18.319], [4.454, 1.676, 17.565], [6.685, 6.777, 17.475], [4.283, 7.775, 17.201], [5.81, 1.192, 16.78], [3.258, 1.715, 16.418], [5.491, 6.984, 16.364], [3.012, 4.154, 16.041], [7.782, 3.323, 16.121], [5.108, 5.458, 15.945], [0.99, 0.944, 15.716], [9.226, 7.941, 15.129], [5.826, 7.909, 15.085], [4.509, 0.939, 14.334], [1.827, 5.413, 14.251], [4.33, 3.325, 14.18], [6.549, 4.29, 14.284], [9.055, 6.989, 13.837], [6.707, 1.793, 13.77], [2.144, 1.173, 13.521], [7.823, 7.564, 12.928], [3.28, 6.972, 12.782], [0.895, 1.774, 12.667], [3.38, 4.519, 12.341], [5.646, 5.406, 12.32], [8.11, 3.354, 12.268], [5.482, 7.832, 12.122], [4.041, 0.889, 11.376], [0.614, 0.857, 11.379], [9.002, 7.651, 10.564], [4.752, 3.325, 10.448], [2.148, 5.282, 10.501], [6.888, 4.609, 10.467], [4.402, 1.766, 10.079], [6.78, 7.083, 9.864], [4.339, 7.59, 10.015], [5.58, 0.983, 9.232], [3.207, 1.915, 8.947], [5.432, 7.104, 8.93], [3.194, 4.381, 8.369], [7.787, 3.578, 8.479], [5.388, 5.584, 8.367], [0.941, 1.282, 8.968], [2.572, 6.842, 8.183], [5.32, 8.224, 7.728], [4.588, 0.858, 6.802], [2.102, 5.086, 6.354], [4.977, 3.192, 6.811], [6.723, 4.484, 6.644], [2.289, 6.706, 6.583], [7.289, 0.803, 6.786], [2.617, 0.568, 5.5], [7.977, 7.459, 6.141], [3.69, 7.233, 5.8], [4.414, 8.622, 6.276], [5.671, 5.873, 22.014], [7.675, 7.69, 22.12], [7.146, 10.29, 22.111], [10.156, 6.882, 21.999], [9.632, 9.429, 22.117], [9.16, 12.055, 22.124], [12.19, 8.619, 22.169], [11.662, 11.225, 22.002], [8.167, 4.995, 22.093], [13.707, 12.882, 22.209], [6.677, 4.744, 24.179], [8.673, 6.5, 24.164], [8.152, 9.128, 24.186], [11.186, 5.643, 24.165], [10.667, 8.256, 24.187], [10.164, 10.886, 24.168], [6.165, 7.364, 24.172], [12.667, 10.026, 24.198], [12.139, 12.661, 24.198], [7.653, 11.77, 24.2], [5.676, 5.91, 26.311], [7.672, 7.671, 26.311], [7.152, 10.313, 26.311], [10.19, 6.79, 26.311], [9.669, 9.432, 26.311], [9.149, 12.074, 26.311], [12.186, 8.552, 26.311], [11.666, 11.193, 26.311], [8.193, 5.029, 26.311], [13.663, 12.954, 26.311], [6.688, 4.736, 28.439], [8.685, 6.497, 28.439], [8.165, 9.139, 28.439], [11.202, 5.616, 28.439], [10.682, 8.258, 28.439], [10.161, 10.9, 28.439], [6.168, 7.378, 28.439], [12.679, 10.019, 28.439], [12.158, 12.661, 28.439], [7.644, 11.78, 28.439]]}, "notes_on_the_results": {"warnings": ["The ceramic's top, from which the height is taken, is at its highest O, and 0.56 Å above the bare face's. Of the atoms in its outer 1 Å, 2 of 4 O have risen by 0.11 to 0.58 Å and 1 of 4 O has sunk by 0.10 Å. The rest have kept their heights within 0.1 Å."]}, "run_times": ["search of a film's placings with PET-MAD (104 atoms): 158 s on 16 vCPUs (AMD EPYC).", "r²SCAN+rVV10 relaxation of a slab, 5 runs (40 to 104 atoms): 49 to 722 s each on 16 vCPUs (AMD EPYC).", "r²SCAN+rVV10 levels of a slab (104 atoms): 74 s on 16 vCPUs (AMD EPYC)."]}